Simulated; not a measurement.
{"formula": "Mg13Ir", "space_group": "C2/m", "property": "electric field gradients and quadrupole couplings", "method": {"name": "r²SCAN", "program": "dft", "known_error": "These runs use's own PAW data, which differ from the ground state's."}, "notes": ["The gradients are for atoms at rest. Vzz is the tensor's principal value of largest size. A coupling is the size of eQVzz/h, for the isotope's tabulated quadrupole moment Q (Stone, IAEA, INDC(NDS)-0833, 2021). A site's number counts its element's sites in the structure's order.", "Spin–orbit coupling is left out, which can move the gradients at and beside Ir. In our tests it moved some heavy elements' by next to nothing, and Bi's in Bi₂Se₃ by over half."], "caution": "Some of these results are doubtful; see the notes after them.", "structure": {"cell": {"a": 12.269, "b": 8.689, "c": 5.637, "beta": 101.72}, "sites": [["Mg", "2a", 0, 0, 0], ["Mg", "4i", 0.2169, 0, 0.3746], ["Mg", "4i", 0.3866, 0, 0.0789], ["Mg", "8j", 0.0755, 0.2855, 0.3153], ["Mg", "8j", 0.1714, 0.1715, 0.8034], ["Ir", "2c", 0, 0, 0.5]], "relaxed_in": "r²SCAN", "starting_structure": "a calculated one, made by putting other elements into a structure from the Materials Project or the Crystallography Open Database and relaxing it with the learned potential PET-OMat"}, "values": {"sites": {"Mg1": {"Vzz_1e21_V_per_m2": -3.28, "asymmetry": 0.22, "isotope": "25Mg", "quadrupole_coupling_size_MHz": 15.8, "highest_NQR_line_MHz": 4.69}, "Mg2": {"Vzz_1e21_V_per_m2": -1.58, "asymmetry": 0.03, "isotope": "25Mg", "quadrupole_coupling_size_MHz": 7.59, "highest_NQR_line_MHz": 2.28}, "Mg3": {"Vzz_1e21_V_per_m2": 0.76, "asymmetry": 0.13, "isotope": "25Mg", "quadrupole_coupling_size_MHz": 3.66, "highest_NQR_line_MHz": 1.09}, "Mg4": {"Vzz_1e21_V_per_m2": -1.53, "asymmetry": 0.44, "isotope": "25Mg", "quadrupole_coupling_size_MHz": 7.37, "highest_NQR_line_MHz": 2.13}, "Mg5": {"Vzz_1e21_V_per_m2": -1.57, "asymmetry": 0.28, "isotope": "25Mg", "quadrupole_coupling_size_MHz": 7.53, "highest_NQR_line_MHz": 2.22}, "Ir": {"Vzz_1e21_V_per_m2": 3.32, "asymmetry": 0.68, "Vzz_axis": "along b", "isotope": "191Ir", "quadrupole_coupling_size_MHz": 65.5, "highest_NQR_line_MHz": 35.1}}}, "ground_state": {"method": "r²SCAN", "program": "dft", "energy_above_hull_meV_per_atom": 6, "magnetic_order": "none"}, "notes_on_the_results": {"notes": ["At Ir, a coarser mesh of k-points changes the gradient by 13%.", "By Löwdin's projections in the DFT code, Ir's d orbitals hold 8.75 electrons, and dxy + dx²−y² − (dxz + dyz)/2 − dz² is 0.00, with z along the axis of Vzz. These counts move charge from anions to cations, so they compare only between sites with like neighbours, and to about 0.03 electron. A positive imbalance makes Vzz more positive, but uneven p orbitals, which aren't counted, often outweigh it.", "The gradient at Ir is less sure than the known error says.", "At Mg1, Mg2, Mg3, Mg4 and Mg5, a coarser mesh of k-points may change the gradient by up to a quarter, or by 0.04 × 10²¹ V/m² where it is small."]}, "run_times": {"this_property": ["r²SCAN single point with electric field gradients (14 atoms, 720 k-points): 1.8 min on 4 vCPUs (Intel Xeon).", "r²SCAN single point with electric field gradients on a coarser k-mesh as a check (14 atoms, 320 k-points): 1.8 min on 4 vCPUs (Intel Xeon).", "r²SCAN single point (14 atoms, 320 k-points): 16 s on 16 vCPUs (AMD EPYC).", "Together these used 19 vCPU-minutes."]}}